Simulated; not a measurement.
{"formula": "Fr2NaAmCl6", "space_group": "Fm-3m", "property": "relaxed structure and formation energy", "method": {"name": "r²SCAN+rVV10", "program": "dft", "known_error": "On compounds of Pa to Cm in our tests, with or without rVV10, it missed over 50 measured formation enthalpies by 0.07 to 0.08 eV per atom and 147 volumes by 2.2% on average."}, "notes": ["DFT took every step of the relaxation. No distortion of lower symmetry was looked for, except any that an order of spins or orbitals brings, so the crystal may be unstable against one.", "The values with spin–orbit coupling rest on a further run, with no atom moved and the spins started along c. All the others leave it out. With Pa to Cm we haven't tested the coupling's effect on the formation energy against measurement, and it can differ much between functionals and between programs.", "The hull is built from a list of measured and predicted phases of these elements, in the same method. Most of those were relaxed by a learned potential and then loosely by DFT, which in a few left the potential's cell as it was.", "The density takes Am's mass number as 243.", "Our list of phases has no other structure of this formula, so none was compared.", "Nearly all the compounds of Am and Fr from which the hull is built are copies of like elements' compounds, so a missing competing phase is likelier than usual.", "A partly filled 5f shell has several states in r²SCAN, and a calculation can end in one that is up to 0.1 eV per atom above the lowest, with another gap and another ranking of the magnetic orders. In our tests against measurement, r²SCAN bound trivalent americium too weakly, by about 0.8 eV for each Am atom, and tetravalent by 0.4. So it can make americium divalent where it really isn't.", "The moments on americium are the spins alone, without the orbital moment. In trivalent americium, the usual kind, the orbital moment cancels the spin, so americium may really have no moment.", "Francium and americium have no stable isotopes, so this crystal is radioactive.", "With spin–orbit coupling a gap in r²SCAN+rVV10 is usually too narrow, so it needn't be nearer the real one than the gap without.", "r²SCAN+rVV10 can choose the wrong magnetic order, or give one to a crystal that really has none."], "caution": "Some of these results are doubtful; see the notes after them.", "values": {"formation_energy_eV_per_atom": -2.364, "energy_above_hull_meV_per_atom": 0, "band_gap_eV": 0.61, "gap_is_direct": false, "least_direct_gap_eV": 0.65, "density_g_per_cm3": 4.85, "volume_Å3_per_atom": 31.64, "magnetic_order": "ferromagnetic", "kind_of_order_is_decided_in_this_method": false, "net_moment_μB_per_formula_unit": 6.0, "formation_energy_with_spin_orbit_eV_per_atom": -2.376, "band_gap_with_spin_orbit_eV": 0.45, "dimensions_of_bonding": 3, "is_polar": false, "nearest_neighbours_Å": {"Am–Cl": 2.69, "Na–Cl": 2.72, "Fr–Cl": 3.82}, "neighbours": {"Fr": "12 Cl at 3.82 Å [FrCl₁₂ cuboctahedron]", "Na": "6 Cl at 2.72 Å [NaCl₆ octahedron]", "Am": "6 Cl at 2.69 Å [AmCl₆ octahedron]", "Cl": "1 Am at 2.69 Å, 1 Na at 2.72 Å and 4 Fr at 3.82 Å"}, "lowest_mixture_of_other_formulas": [{"formula": "Fr2AmCl5", "space_group": "Pnma", "share_of_atoms": 0.8, "formation_energy_eV_per_atom": -2.39, "structure_is_by_analogy": true}, {"formula": "NaCl", "space_group": "Fm-3m", "share_of_atoms": 0.2, "formation_energy_eV_per_atom": -2.147, "structure_is_from": "the Materials Project"}], "energy_above_that_mixture_meV_per_atom": -23}, "structure": {"cell": {"a": 10.816}, "sites": [["Fr", "8c", 0.25, 0.25, 0.25], ["Na", "4a", 0, 0, 0], ["Am", "4b", 0.5, 0.5, 0.5], ["Cl", "24e", 0.2511, 0, 0]], "relaxed_in": "r²SCAN+rVV10", "before_relaxation": {"source": "a guess, made by putting other elements into another crystal's structure, with its cell estimated from like compounds, by learned potentials and a fit to DFT's volumes", "space_group": "Fm-3m", "cell": {"a": 10.959}, "sites": [["Fr", "8c", 0.25, 0.25, 0.25], ["Na", "4a", 0, 0, 0], ["Am", "4b", 0.5, 0.5, 0.5], ["Cl", "24e", 0.2516, 0, 0]]}}, "notes_on_the_results": {"notes": ["Through its 6 Cl, Na shares corners with 6 Am. Through its 6 Cl, Am shares corners with 6 Na. That count leaves out Fr.", "The formation energy is relative to bcc Fr (a calculated form, as the solid has never been made), bcc Na, double hcp Am (antiferromagnetic in r²SCAN+rVV10, unlike the real metal) and Cl₂ molecules.", "The relaxed crystal is itself among the listed phases, one built by analogy with a form of Cs₂NaUCl₆.", "The magnetic order is undecided, since the lowest states are too close to rank with confidence. The spins lie 7.6 Å or more apart and hardly couple, so they would be paramagnetic at all but the lowest temperatures.", "A distortion to a lower symmetry strains the crystal by up to 0.8% and shifts atoms by up to 0.02 Å, which is averaged out in the structure that is given.", "The band gap is indirect, from Γ to L. Both edges of the gap belong to the majority spin. The least direct gap within one spin lies at L. r²SCAN puts the filled 5f levels of americium too high and the empty ones too low, so the real gap may be much wider than r²SCAN's, as it was by 1.5 to 2 eV in our tests of three dioxides.", "Spin–orbit coupling changes the gap by at most a third, and on average narrows the direct gaps by under a third of the least one, so the bands are taken not to be inverted by it."]}, "run_times": {"relaxation_and_ground_state": ["r²SCAN+rVV10 single point, 11 runs (10 atoms, spin-polarised): from 38 s (5×5×5 k-mesh, light settings) to 87 s (5×5×5 k-mesh) on 4 vCPUs (Intel Xeon), summing to 9.8 min.", "r²SCAN+rVV10 single point, 7 runs (spin-polarised): from 18 s (20 atoms, 54 k-points, light settings) to 53 s (20 atoms, 64 k-points) on 16 vCPUs, summing to 3.6 min.", "r²SCAN+rVV10 relaxation, 3 runs (spin-polarised): from 89 s (10 atoms, 4×4×4 k-mesh, 7 steps) to 99 s (20 atoms, 36 k-points, 4 steps) on 16 vCPUs (Intel Xeon), summing to 4.7 min.", "r²SCAN+rVV10 single point with band energies, 3 runs (10 atoms, 5×5×5 k-mesh, spin-polarised): from 18 s (bands at 14 k-points) to 28 s (bands at 7 k-points) on 16 vCPUs, summing to 68 s.", "r²SCAN+rVV10 single point with band energies (10 atoms, 50 k-points, bands at 13 k-points, spin-polarised): 1.9 min on 4 vCPUs (Intel Xeon).", "r²SCAN+rVV10+SOC single point with band energies, 2 runs (10 atoms, 50 k-points): 3.6 min (bands at 13 k-points) and 5.4 min (with a search for the band edges over many further k-points) on 16 vCPUs (Intel Xeon).", "Together these used 5.7 vCPU-hours."]}}